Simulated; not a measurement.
{"formula": "CsP7", "space_group": "Pbcm", "property": "infrared spectrum", "method": {"name": "r²SCAN+rVV10, from the harmonic vibrations at Γ and the Born charges, with the response to a field in r²SCAN", "program": "dft", "known_error": "In our tests of r²SCAN on 200 measured infrared and Raman lines of 41 crystals, half of the frequencies were within 1.6% and nine in ten within 7%, soft ones worst, but no intensity was compared with a measurement."}, "notes": ["By symmetry, the optical modes are 13Ag + 14B1g + 11B2g + 10B3g, seen in Raman spectra alone; 10B1u + 13B2u + 12B3u, seen in infrared spectra alone; and 10Au, seen in neither.", "Only a few kinds of bond are examined in naming a mode's motion, so it may also stretch others.", "The lines are at their harmonic, transverse frequencies. Stability away from Γ wasn't calculated. Intensities are areas, averaged over directions and for a mole of the formula as it's written. A relative one has the largest as 100, and is null where symmetry forbids the line. Brackets give the direction of the field that is absorbed. Only the main shares of the kinetic energy are given.", "The remaining notes are on the crystal's structure and ground state.", "The gap in r²SCAN+rVV10 is typically 20 to 30% too narrow, by our tests."], "structure": {"cell": {"a": 9.086, "b": 9.469, "c": 9.708}, "sites": [["Cs", "4c", 0.2132, 0.25, 0], ["P", "4d", 0.0836, 0.686, 0.25], ["P", "4d", 0.2516, 0.5283, 0.25], ["P", "4d", 0.4419, 0.6624, 0.25], ["P", "8e", 0.1646, 0.6242, 0.6348], ["P", "8e", 0.3964, 0.6772, 0.5898]], "relaxed_in": "r²SCAN+rVV10", "starting_structure": "a calculated one from the Materials Project"}, "values": {"infrared_active_lines": 35, "strongest_line_cm-1": 194, "its_intensity_km_per_mol": 58.8, "total_intensity_km_per_mol": 241, "highest_polar_longitudinal_frequency_cm-1": 487, "lines": [{"frequency_cm-1": 27, "symmetry": "Ag", "relative_intensity": null, "raman_active": true, "kinetic_energy": "P 50%, Cs 50%"}, {"frequency_cm-1": 28, "symmetry": "B2u (∥ b)", "relative_intensity": 5, "raman_active": false, "kinetic_energy": "P 79%, Cs 21%"}, {"frequency_cm-1": 35, "symmetry": "B1g", "relative_intensity": null, "raman_active": true, "kinetic_energy": "Cs 72%, P 28%"}, {"frequency_cm-1": 35, "symmetry": "B2g", "relative_intensity": null, "raman_active": true, "kinetic_energy": "Cs 77%, P 23%"}, {"frequency_cm-1": 38, "symmetry": "B1u (∥ c)", "relative_intensity": 6, "raman_active": false, "kinetic_energy": "Cs 85%"}, {"frequency_cm-1": 48, "symmetry": "B2g", "relative_intensity": null, "raman_active": true, "kinetic_energy": "Cs 52%, P 48%"}, {"frequency_cm-1": 49, "symmetry": "B1g", "relative_intensity": null, "raman_active": true, "kinetic_energy": "P 88%"}, {"frequency_cm-1": 53, "symmetry": "B1g", "relative_intensity": null, "raman_active": true, "kinetic_energy": "Cs 63%, P 37%"}, {"frequency_cm-1": 53, "symmetry": "Ag", "relative_intensity": null, "raman_active": true, "kinetic_energy": "P 100%"}, {"frequency_cm-1": 55, "symmetry": "Au", "relative_intensity": null, "raman_active": false, "kinetic_energy": "Cs 97%"}, {"frequency_cm-1": 56, "symmetry": "B2g", "relative_intensity": null, "raman_active": true, "kinetic_energy": "Cs 56%, P 44%"}, {"frequency_cm-1": 56, "symmetry": "B3g", "relative_intensity": null, "raman_active": true, "kinetic_energy": "Cs 99%"}, {"frequency_cm-1": 58, "symmetry": "B2u (∥ b)", "relative_intensity": 10, "raman_active": false, "kinetic_energy": "Cs 64%, P 36%"}, {"frequency_cm-1": 60, "symmetry": "B1u (∥ c)", "relative_intensity": 0, "raman_active": false, "kinetic_energy": "Cs 56%, P 44%"}, {"frequency_cm-1": 64, "symmetry": "B3u (∥ a)", "relative_intensity": 2, "raman_active": false, "kinetic_energy": "P 100%"}, {"frequency_cm-1": 75, "symmetry": "B3u (∥ a)", "relative_intensity": 58, "raman_active": false, "kinetic_energy": "Cs 61%, P 39%"}, {"frequency_cm-1": 76, "symmetry": "B2u (∥ b)", "relative_intensity": 35, "raman_active": false, "kinetic_energy": "Cs 71%, P 29%"}, {"frequency_cm-1": 79, "symmetry": "Ag", "relative_intensity": null, "raman_active": true, "kinetic_energy": "P 56%, Cs 44%"}, {"frequency_cm-1": 82, "symmetry": "B1g", "relative_intensity": null, "raman_active": true, "kinetic_energy": "Cs 51%, P 49%"}, {"frequency_cm-1": 84, "symmetry": "B3u (∥ a)", "relative_intensity": 1, "raman_active": false, "kinetic_energy": "P 99%"}, {"frequency_cm-1": 86, "symmetry": "Au", "relative_intensity": null, "raman_active": false, "kinetic_energy": "P 98%"}, {"frequency_cm-1": 87, "symmetry": "Ag", "relative_intensity": null, "raman_active": true, "kinetic_energy": "P 94%"}, {"frequency_cm-1": 87, "symmetry": "B3g", "relative_intensity": null, "raman_active": true, "kinetic_energy": "P 100%"}, {"frequency_cm-1": 92, "symmetry": "B1g", "relative_intensity": null, "raman_active": true, "kinetic_energy": "P 98%"}, {"frequency_cm-1": 93, "symmetry": "B2g", "relative_intensity": null, "raman_active": true, "kinetic_energy": "P 87%"}, {"frequency_cm-1": 97, "symmetry": "B2u (∥ b)", "relative_intensity": 0, "raman_active": false, "kinetic_energy": "P 95%"}, {"frequency_cm-1": 101, "symmetry": "B1u (∥ c)", "relative_intensity": 53, "raman_active": false, "kinetic_energy": "P 81%, Cs 19%"}, {"frequency_cm-1": 105, "symmetry": "Au", "relative_intensity": null, "raman_active": false, "kinetic_energy": "P 99%"}, {"frequency_cm-1": 106, "symmetry": "B3g", "relative_intensity": null, "raman_active": true, "kinetic_energy": "P 100%"}, {"frequency_cm-1": 111, "symmetry": "B2g", "relative_intensity": null, "raman_active": true, "kinetic_energy": "P 98%"}, {"frequency_cm-1": 115, "symmetry": "B1u (∥ c)", "relative_intensity": 2, "raman_active": false, "kinetic_energy": "P 99%"}, {"frequency_cm-1": 161, "symmetry": "Au", "relative_intensity": null, "raman_active": false, "kinetic_energy": "P 100%"}, {"frequency_cm-1": 162, "symmetry": "B3g", "relative_intensity": null, "raman_active": true, "kinetic_energy": "P 100%"}, {"frequency_cm-1": 191, "symmetry": "B2g", "relative_intensity": null, "raman_active": true, "kinetic_energy": "P 99%"}, {"frequency_cm-1": 194, "symmetry": "B1u (∥ c)", "relative_intensity": 100, "raman_active": false, "kinetic_energy": "P 99%"}, {"frequency_cm-1": 215, "symmetry": "B1u (∥ c)", "relative_intensity": 5, "raman_active": false, "kinetic_energy": "P 100%"}, {"frequency_cm-1": 218, "symmetry": "B3g", "relative_intensity": null, "raman_active": true, "kinetic_energy": "P 100%"}, {"frequency_cm-1": 218, "symmetry": "B2g", "relative_intensity": null, "raman_active": true, "kinetic_energy": "P 100%"}, {"frequency_cm-1": 220, "symmetry": "Au", "relative_intensity": null, "raman_active": false, "kinetic_energy": "P 100%"}, {"frequency_cm-1": 233, "symmetry": "B1g", "relative_intensity": null, "raman_active": true, "kinetic_energy": "P 100%"}, {"frequency_cm-1": 236, "symmetry": "B2u (∥ b)", "relative_intensity": 0, "raman_active": false, "kinetic_energy": "P 100%"}, {"frequency_cm-1": 257, "symmetry": "B2g", "relative_intensity": null, "raman_active": true, "kinetic_energy": "P 100%"}, {"frequency_cm-1": 259, "symmetry": "B1u (∥ c)", "relative_intensity": 39, "raman_active": false, "kinetic_energy": "P 100%"}, {"frequency_cm-1": 272, "symmetry": "Au", "relative_intensity": null, "raman_active": false, "kinetic_energy": "P 100%"}, {"frequency_cm-1": 278, "symmetry": "Ag", "relative_intensity": null, "raman_active": true, "kinetic_energy": "P 100%"}, {"frequency_cm-1": 279, "symmetry": "B3g", "relative_intensity": null, "raman_active": true, "kinetic_energy": "P 100%"}, {"frequency_cm-1": 285, "symmetry": "B3u (∥ a)", "relative_intensity": 1, "raman_active": false, "kinetic_energy": "P 100%"}, {"frequency_cm-1": 296, "symmetry": "B2u (∥ b)", "relative_intensity": 0, "raman_active": false, "kinetic_energy": "P 100%"}, {"frequency_cm-1": 302, "symmetry": "B2u (∥ b)", "relative_intensity": 2, "raman_active": false, "kinetic_energy": "P 100%"}, {"frequency_cm-1": 303, "symmetry": "Ag", "relative_intensity": null, "raman_active": true, "kinetic_energy": "P 100%"}, {"frequency_cm-1": 305, "symmetry": "B1g", "relative_intensity": null, "raman_active": true, "kinetic_energy": "P 100%"}, {"frequency_cm-1": 311, "symmetry": "B3u (∥ a)", "relative_intensity": 0, "raman_active": false, "kinetic_energy": "P 100%"}, {"frequency_cm-1": 311, "symmetry": "B1g", "relative_intensity": null, "raman_active": true, "kinetic_energy": "P 100%"}, {"frequency_cm-1": 315, "symmetry": "B1u (∥ c)", "relative_intensity": 27, "raman_active": false, "kinetic_energy": "P 100%", "motion": "stretches P–P"}, {"frequency_cm-1": 315, "symmetry": "B2g", "relative_intensity": null, "raman_active": true, "kinetic_energy": "P 100%", "motion": "stretches P–P"}, {"frequency_cm-1": 317, "symmetry": "Au", "relative_intensity": null, "raman_active": false, "kinetic_energy": "P 100%", "motion": "stretches P–P"}, {"frequency_cm-1": 317, "symmetry": "B3g", "relative_intensity": null, "raman_active": true, "kinetic_energy": "P 100%", "motion": "stretches P–P"}, {"frequency_cm-1": 346, "symmetry": "Ag", "relative_intensity": null, "raman_active": true, "kinetic_energy": "P 100%", "motion": "stretches P–P"}, {"frequency_cm-1": 348, "symmetry": "B3u (∥ a)", "relative_intensity": 0, "raman_active": false, "kinetic_energy": "P 100%", "motion": "stretches P–P"}, {"frequency_cm-1": 351, "symmetry": "B2u (∥ b)", "relative_intensity": 0, "raman_active": false, "kinetic_energy": "P 100%", "motion": "stretches P–P"}, {"frequency_cm-1": 351, "symmetry": "B1g", "relative_intensity": null, "raman_active": true, "kinetic_energy": "P 100%", "motion": "stretches P–P"}, {"frequency_cm-1": 374, "symmetry": "B3g", "relative_intensity": null, "raman_active": true, "kinetic_energy": "P 100%", "motion": "stretches P–P"}, {"frequency_cm-1": 375, "symmetry": "Au", "relative_intensity": null, "raman_active": false, "kinetic_energy": "P 100%", "motion": "stretches P–P"}, {"frequency_cm-1": 387, "symmetry": "B3u (∥ a)", "relative_intensity": 2, "raman_active": false, "kinetic_energy": "P 100%", "motion": "stretches P–P"}, {"frequency_cm-1": 388, "symmetry": "Ag", "relative_intensity": null, "raman_active": true, "kinetic_energy": "P 100%", "motion": "stretches P–P"}, {"frequency_cm-1": 400, "symmetry": "B2u (∥ b)", "relative_intensity": 0, "raman_active": false, "kinetic_energy": "P 100%", "motion": "stretches P–P"}, {"frequency_cm-1": 400, "symmetry": "B1g", "relative_intensity": null, "raman_active": true, "kinetic_energy": "P 100%", "motion": "stretches P–P"}, {"frequency_cm-1": 406, "symmetry": "B1u (∥ c)", "relative_intensity": 0, "raman_active": false, "kinetic_energy": "P 100%", "motion": "stretches P–P"}, {"frequency_cm-1": 406, "symmetry": "B2g", "relative_intensity": null, "raman_active": true, "kinetic_energy": "P 100%", "motion": "stretches P–P"}, {"frequency_cm-1": 412, "symmetry": "B2u (∥ b)", "relative_intensity": 2, "raman_active": false, "kinetic_energy": "P 100%", "motion": "stretches P–P"}, {"frequency_cm-1": 412, "symmetry": "B1g", "relative_intensity": null, "raman_active": true, "kinetic_energy": "P 100%", "motion": "stretches P–P"}, {"frequency_cm-1": 418, "symmetry": "Au", "relative_intensity": null, "raman_active": false, "kinetic_energy": "P 100%", "motion": "stretches P–P"}, {"frequency_cm-1": 420, "symmetry": "B3g", "relative_intensity": null, "raman_active": true, "kinetic_energy": "P 100%", "motion": "stretches P–P"}, {"frequency_cm-1": 425, "symmetry": "B3u (∥ a)", "relative_intensity": 6, "raman_active": false, "kinetic_energy": "P 100%", "motion": "stretches P–P"}, {"frequency_cm-1": 425, "symmetry": "Ag", "relative_intensity": null, "raman_active": true, "kinetic_energy": "P 100%", "motion": "stretches P–P"}, {"frequency_cm-1": 436, "symmetry": "Au", "relative_intensity": null, "raman_active": false, "kinetic_energy": "P 100%", "motion": "stretches P–P"}, {"frequency_cm-1": 437, "symmetry": "B3g", "relative_intensity": null, "raman_active": true, "kinetic_energy": "P 100%", "motion": "stretches P–P"}, {"frequency_cm-1": 439, "symmetry": "Ag", "relative_intensity": null, "raman_active": true, "kinetic_energy": "P 100%", "motion": "stretches P–P"}, {"frequency_cm-1": 441, "symmetry": "B3u (∥ a)", "relative_intensity": 3, "raman_active": false, "kinetic_energy": "P 100%", "motion": "stretches P–P"}, {"frequency_cm-1": 443, "symmetry": "B1u (∥ c)", "relative_intensity": 3, "raman_active": false, "kinetic_energy": "P 100%", "motion": "stretches P–P"}, {"frequency_cm-1": 443, "symmetry": "B2g", "relative_intensity": null, "raman_active": true, "kinetic_energy": "P 100%", "motion": "stretches P–P"}, {"frequency_cm-1": 459, "symmetry": "B1g", "relative_intensity": null, "raman_active": true, "kinetic_energy": "P 100%", "motion": "stretches P–P"}, {"frequency_cm-1": 460, "symmetry": "B2u (∥ b)", "relative_intensity": 1, "raman_active": false, "kinetic_energy": "P 100%", "motion": "stretches P–P"}, {"frequency_cm-1": 464, "symmetry": "B3u (∥ a)", "relative_intensity": 3, "raman_active": false, "kinetic_energy": "P 100%", "motion": "stretches P–P"}, {"frequency_cm-1": 465, "symmetry": "Ag", "relative_intensity": null, "raman_active": true, "kinetic_energy": "P 100%", "motion": "stretches P–P"}, {"frequency_cm-1": 469, "symmetry": "B2u (∥ b)", "relative_intensity": 1, "raman_active": false, "kinetic_energy": "P 100%", "motion": "stretches P–P"}, {"frequency_cm-1": 470, "symmetry": "B1g", "relative_intensity": null, "raman_active": true, "kinetic_energy": "P 100%", "motion": "stretches P–P"}, {"frequency_cm-1": 475, "symmetry": "B3u (∥ a)", "relative_intensity": 9, "raman_active": false, "kinetic_energy": "P 100%", "motion": "stretches P–P"}, {"frequency_cm-1": 476, "symmetry": "Ag", "relative_intensity": null, "raman_active": true, "kinetic_energy": "P 100%", "motion": "stretches P–P"}, {"frequency_cm-1": 481, "symmetry": "B1g", "relative_intensity": null, "raman_active": true, "kinetic_energy": "P 100%", "motion": "stretches P–P"}, {"frequency_cm-1": 481, "symmetry": "B2u (∥ b)", "relative_intensity": 33, "raman_active": false, "kinetic_energy": "P 100%", "motion": "stretches P–P"}, {"frequency_cm-1": 487, "symmetry": "B3u (∥ a)", "relative_intensity": 0, "raman_active": false, "kinetic_energy": "P 100%", "motion": "stretches P–P"}, {"frequency_cm-1": 487, "symmetry": "Ag", "relative_intensity": null, "raman_active": true, "kinetic_energy": "P 100%", "motion": "stretches P–P"}]}, "ground_state": {"method": "r²SCAN+rVV10", "program": "dft", "energy_above_hull_meV_per_atom": 0, "magnetic_order": "none"}, "notes_on_the_results": {"notes": ["The Born charges, as means over directions and each element's atoms, are 1.51 for Cs and −0.22 for P. A line's dipole needn't follow from the mean Born charges, since their principal values run from 1.18 to 1.71 for Cs and from −1.45 to 0.45 for P."]}, "run_times": {"this_property": ["r²SCAN+rVV10 finite-difference Γ-point phonons with their ground state (32 atoms, 36 k-points): 5.0 min on 16 vCPUs (AMD EPYC).", "r²SCAN DFPT permittivity and Born charges with their ground state (32 atoms, 36 k-points, further k-points of its own for the field's response): 74 s on 16 vCPUs (AMD EPYC).", "Together these used 1.7 vCPU-hours."]}}